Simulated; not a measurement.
{"formula": "LaNi2Cu", "space_group": "R-3m", "property": "optical response and colour of a metal", "method": {"name": "r²SCAN", "program": "dft", "known_error": "In our tests on 21 metals, its reflectance near 633 nm missed the measured one by 4 percentage points in the median, but by 19 to 28 in copper, TiN and AuAl₂, and in an earlier test by 38 in VN."}, "notes": ["The spectrum is that of independent particles, without local fields or spin–orbit coupling. The free electrons' damping isn't calculated, but taken as 0.1 eV. The transitions between bands are smeared by 0.1 eV, and their lifetimes, which would smooth peaks and dips, are left out.", "A reflectance is a flat surface's at normal incidence, and the colour is that of its mirror reflection in daylight. They and ε are means over polarisations. The film is free-standing and has that mean ε, and the sunlight is AM1.5G. The sphere is far smaller than the wavelength, and a value for a range is a mean over photon energy.", "r²SCAN puts the filled d bands of Cu too high, so any transitions from them begin too low, in a true metal by some tenths of an eV. r²SCAN misplaces the f levels of La, so the transitions from or to them are unreliable.", "The lowest plasmon is taken as the first energy at which ε₁ rises through zero with an ε₂ under 2, or under 5 if that zero is sharp. The strongest peak of energy loss can lie far higher. Over 8 eV ε₁ often grazes zero, so the plasmon can be many eV wide, and another zero could have counted. Its energy hasn't been tested against measurement."], "structure": {"cell": {"a": 5.097, "c": 24.833}, "sites": [["La", "3a", 0, 0, 0], ["La", "6c", 0, 0, 0.1361], ["Ni", "18h", 0.1657, 0.8343, 0.4142], ["Cu", "3b", 0, 0, 0.5], ["Cu", "6c", 0, 0, 0.3326]], "relaxed_in": "r²SCAN", "starting_structure": "a calculated one from the Alexandria database"}, "values": {"unscreened_plasma_energy_of_free_electrons_eV": 3.37, "least_unscreened_plasma_energy_over_polarisations_eV": 2.74, "polarisation_of_plasmon_and_onset": "along c", "lowest_plasmon_eV": 10.11, "interband_onset_eV": null, "reflectance_percent": {"450 nm": 55, "550 nm": 55, "633 nm": 58, "650 nm": 59}, "permittivity_at_633_nm": {"ε1": -3.1, "ε2": 22}, "interband_ε2": {"0.5 eV": 58, "0.75 eV": 39, "1 eV": 36, "1.25 eV": 41, "1.5 eV": 35, "2 eV": 21, "3 eV": 16, "5 eV": 6.8}, "plasmonic_quality_−ε1/ε2_at_633_nm": 0.14, "colour_CIELAB": {"L*": 79, "a*": 2, "b*": 1, "C*": 2}, "sunlight_absorbed_by_an_opaque_piece_percent": 40, "daylight_through_a_10_nm_film_percent": 22, "width_of_hyperbolic_range_eV": 0.0, "absorption_of_a_small_sphere_in_water_um2_per_um3": {"400 to 700 nm": 14, "700 to 1350 nm": 4.1}, "mean_interband_ε2_from_800_to_2500_nm": 40}, "ground_state": {"method": "r²SCAN", "program": "dft", "energy_above_hull_meV_per_atom": 14, "magnetic_order": "none"}, "notes_on_the_results": {"notes": ["The free electrons' plasma energy is 3.37 eV (2.7 across c and 4.4 along c). The plasmon is given for light polarised along c, where the crystal conducts best. That polarisation's ε₁ first rises through zero at 0.99 eV, but with an ε₂ of 31 that is too damped to count as a plasmon. The lowest zero that is sharp, or has little loss, is the plasmon at 10.11 eV.", "For light polarised along c, the ε₂ of the transitions between bands is already over 1 at 0.3 eV, the lowest energy that is looked at, so no onset is given. A clear window, in which it stays under 1 just above the plasmon, is looked for only where the plasmon lies under 5 eV.", "At 633 nm, depending on the polarisation, it reflects 55% across c and 64% along c, a contrast of 9 points.", "The absorption of a small sphere of it in water has no strong, clear peak between 0.5 and 5 eV, but rises to 79 μm² per μm³ by 5 eV. The sphere's plasmon needs ε₁ near −3.5 and a small ε₂.", "From 1.97 eV to 2.57 eV, ε₁ is negative for one polarisation and positive for another, and that is the widest of several such stretches. But to count as hyperbolic it has to be larger in size than ε₂ in both, and no such range is 0.05 eV wide. Within that stretch it comes nearest at 2.12 eV, where ε is 1.3 + 21i across c and −7.0 + 18i along c."]}, "run_times": {"this_property": ["r²SCAN single point with independent-particle optics (12 atoms, 392 k-points, 224 bands, k·p interpolation between the k-points): 3.1 min on 4 vCPUs (AMD EPYC)."]}}